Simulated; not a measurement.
{"subject": "A step of wet etching: the Ge–Ge bond of GeH₂(OH)–GeH₃, attacked in water by water, with 3 further water molecules", "context": "The cluster is a free molecule that stands for one site of germanium, with no lattice to hold it. The etchant is met in rinses and every aqueous bath. Clusters and etchants are crossed systematically, so this needn't be a workable etch, and one step's rate isn't a film's etch rate.", "cluster_smiles": "[OH][GeH2:1][GeH3:2]", "etchant_smiles": "[OH2:3]", "numbered_atoms": "1 is the centre, 2 leaves it, and 3 or an atom like it attacks. Protons on N, O, S and halogens are free to move, so the names are of the starting forms.", "total_charge": 0, "method": {"search": "A learned potential (OrbMol-v2), with a correction for the solvent that we fitted to DFT, searched at random for the complexes, intermediates and saddles, with protons passing directly or by way of the other molecules. It kept only paths on which the named etchant breaks the named bond, though a water may bind the centre too, and which leave the cluster's other bonds whole. So an attack by another of the molecules, on another bond or on a capping group may be faster. Most of that search ran on a quicker network that we taught to copy the potential, which then refined the lowest. All structures are closed shells, so no path by way of radicals, or of the solid's own electrons and holes, was searched.", "structures_and_vibrations": "B3LYP-D4 in PySCF, in a C-PCM continuum of water with SMD's radii (but at least 2 Å for metals), then converged the lowest candidates, followed each saddle downhill to both its ends by relaxations in short steps, and gave the vibrations, by differences of its forces. Its basis is def2-SVP on H to F, and def2-TZVP on heavier atoms without the main groups' f functions, with diffuse functions on N, chalcogens and halogens. Every structure, vibration and energy here is from DFT or beyond. ", "energies": "Final energies are single points by PySCF, in the def2-TZVPD basis with density fitting, in SMD's continuum of water at 25 °C, with SMD18's radii for Br and I and at least 2 Å for each metal. Elements past Kr have def2's scalar-relativistic core potentials, and there is no other relativity, no spin–orbit coupling and no counterpoise correction. The second continuum is C-PCM, with 1.2 times the van der Waals radii (1.32 Å for H, and at least 2.4 Å for metals) and no surface tensions. The values in a vacuum are on the same structures. There most ions with two or more negative charges don't bind their last electrons, which only the basis holds in. CCSD(T) is a composite estimate of its basis limit in a vacuum, with ωB97M-V's solvation energy added: Hartree–Fock in quadruple zeta, MP2's correlation extrapolated from triple and quadruple zeta (both by PySCF), and Psi4's DLPNO-CCSD(T) less its local MP2 in triple zeta, with its normal cut-offs, but for a tight one on pairs and looser ones on triples. The bases are jun-cc-pV(n+d)Z for H, B to F and Al to Cl, cc-pwCVnZ for the d block, and aug-cc-pwCVnZ less its highest diffuse shell for the heavier p block, with core potentials from Cu on. The d block's outer cores and the heavier p block's d shells are correlated, and other cores are frozen. On 14 small reactions of ours, the local approximation was 0.014 eV (0.6% of their mean size) from canonical CCSD(T) on average, and at most 0.04 eV (3%), and bound every complex a little too weakly.", "charges_and_bond_orders": "Charges, Wiberg's bond orders (both in intrinsic atomic orbitals) and frontier levels are ωB97M-V's in SMD. Atoms are numbered by their lines in that point's own structure, and angles are in degrees.", "free_energies": "A free energy adds to each method's energy the zero-point and thermal terms of a rigid rotor and harmonic oscillator, with Grimme's free-rotor entropy for soft modes, at 1 mol/L. Each state is the lowest arrangement that was found for it, with no symmetry number or entropy of conformers, so values are for one bond. Changes of conformer and of hydrogen bonds, the moves of protons away from an intermediate's centre or within the reactants' and products' complexes, and a metal's uptake of water are all taken to be fast.", "barriers_and_rates": "The barrier is the largest rise in free energy along the path, from the separate reactants, their complex, or any intermediate that is reached before that rise's top. B3LYP-D4, with estimated thermal terms, judges which minima off the path are so reached. But where such a minimum seemed deep enough to raise the barrier, and its way in lay within about 30 kJ/mol of that top, ωB97M-V at 25 °C settles it for all methods. Every method's barrier is along the path that is lowest by ωB97M-V, which needn't be its own lowest. Rates are Eyring's, with no tunnelling or recrossing. The continuum is that of pure water at 25 °C at every temperature, which is a rough stand-in for a hot or concentrated bath, and its own entropy is counted in the energy. Bringing molecules together costs a gas's entropy here, so a barrier from the separate reactants probably grows too fast with temperature, by roughly 15 kJ/mol in 100 K, and these rates give no reliable activation energy."}, "known_errors": "These calculations missed their check against measurements, in every method. On 31 measured rates of molecules in water, ωB97M-V's barriers are 13 kJ/mol (17%) off on average, which is over a hundredfold in rate. It orders 49 of 53 clearly different pairs of molecules' rates rightly, but its differences are about as far off as the measured ones are large. Against 19 etch rates of Si, Ge and their compounds, each taken as one site's barrier, it's 27 kJ/mol (30%) off, and orders only 16 of 21 clear pairs rightly, so it doesn't predict selectivities. Its 22 activation energies are 30 kJ/mol (51%) too low on average. No molecule tested an oxidation, fluoride's attack on Si, or any bond of Si or Ge but Si–O, and nothing tested HfO₂, ZrO₂, a low-k film or any III–V compound but AlN. For bonds of Ge, ωB97M-V rightly makes SiGe slower than Si in TMAH, but with a barrier 40 kJ/mol (46%) too high. That of Ge in H₂O₂ is 57 (83%) too high, which wrongly makes it slower than Si there, though it really etches far faster. In our own tests, three new searches in place of the one, with an earlier and less thorough way of following them up, moved 102 barriers by 4 kJ/mol (6%) on average, 13 of them by over 10, and by at most 26. Converging and vibrating the structures again in a triple-zeta basis on every atom moved 21 smaller cases' barriers by 1.2 kJ/mol (1.4%) on average, and by at most 4. The forces leave out the grid's response. Adding it, on a finer grid, moved 34 structures' free energies by 0.3 kJ/mol on average (0.4% of a typical barrier), and by at most 3.", "separate_reactants": {"about": "The zero of every level is the cluster alone at 1 mol/L, and the etchant together with its waters at 13.8 mol/L, which is pure water's 55.3 shared among such clusters, each in the continuum.", "cluster": {"centre": "Ge2", "centre's_charge": 0.71, "centre's_neighbours": [{"atoms": "Ge2–Ge3", "group": "GeH₃, which leaves", "length_ang": 2.438, "bond_order": 0.96, "charge": 0.25}, {"atoms": "Ge2–O1", "group": "OH", "length_ang": 1.837, "bond_order": 0.73, "charge": -0.9, "hydrogen_bonds_accepted": 0, "angle_from_the_leaving_atom": 110}, {"atoms": "Ge2–H5", "group": "H", "length_ang": 1.545, "bond_order": 0.93, "charge": -0.11, "angle_from_the_leaving_atom": 113}, {"atoms": "Ge2–H6", "group": "H", "length_ang": 1.539, "bond_order": 0.95, "charge": -0.1, "angle_from_the_leaving_atom": 114}], "highest_filled_eV": -9.608, "lowest_empty_eV": 1.107}, "etchant_with_its_waters": {"molecules": "4 H₂O", "highest_filled_eV": -11.552}}, "mechanism": "direct: no adduct of the new group was found to lie on the path", "lowest_path_found": [{"point": "the reactants' complex", "molecules": "Ge₂H₆O + 4 H₂O", "free_energy_at_25_C_kJ_per_mol": {"ωB97M-V": 17.3, "PBE0-D3(BJ)": 12.6, "r²SCAN-D4": 13.3, "LC-ωPBE-D3(BJ)": 16.2, "ωB97M-V in C-PCM": 17.0}, "energy_without_thermal_terms_by_ωB97M-V_kJ_per_mol": -28.9, "centre": "Ge2", "centre's_charge": 0.69, "centre's_neighbours": [{"atoms": "Ge2–Ge3", "group": "GeH₃, which leaves", "length_ang": 2.439, "bond_order": 0.96, "charge": 0.24}, {"atoms": "Ge2–O1", "group": "OH", "length_ang": 1.834, "bond_order": 0.73, "charge": -0.86, "hydrogen_bonds_accepted": 1, "angle_from_the_leaving_atom": 109}, {"atoms": "Ge2–H9", "group": "H", "length_ang": 1.539, "bond_order": 0.95, "charge": -0.09, "angle_from_the_leaving_atom": 114}, {"atoms": "Ge2–H10", "group": "H", "length_ang": 1.545, "bond_order": 0.94, "charge": -0.1, "angle_from_the_leaving_atom": 113}]}, {"point": "saddle 1", "what": "Between the two ends of its descents, Ge2–O5 forms, Ge2–Ge3 breaks and H14 moves from O5 to O4.", "unstable_mode_per_cm": "45i", "that_mode_mostly_changes": ["Ge2–Ge3"], "free_energy_at_25_C_kJ_per_mol": {"ωB97M-V": 146.6, "PBE0-D3(BJ)": 143.1, "r²SCAN-D4": 137.9, "LC-ωPBE-D3(BJ)": 160.1, "ωB97M-V in C-PCM": 151.6}, "energy_without_thermal_terms_by_ωB97M-V_kJ_per_mol": 108.5, "centre": "Ge2", "centre's_charge": 1.14, "centre's_neighbours": [{"atoms": "Ge2–Ge3", "group": "GeH₃, which leaves", "length_ang": 3.459, "bond_order": 0.14, "charge": -0.4}, {"atoms": "Ge2–O1", "group": "OH", "length_ang": 1.823, "bond_order": 0.7, "charge": -0.85, "hydrogen_bonds_accepted": 1, "angle_from_the_leaving_atom": 74}, {"atoms": "Ge2–O5", "group": "OH", "length_ang": 1.844, "bond_order": 0.68, "charge": -0.82, "hydrogen_bonds_accepted": 1, "angle_from_the_leaving_atom": 173}, {"atoms": "Ge2–H9", "group": "H", "length_ang": 1.525, "bond_order": 0.91, "charge": -0.1, "angle_from_the_leaving_atom": 80}, {"atoms": "Ge2–H10", "group": "H", "length_ang": 1.527, "bond_order": 0.92, "charge": -0.09, "angle_from_the_leaving_atom": 78}], "other_changing_bonds": [{"atoms": "O4–H14", "length_ang": 1.031, "bond_order": 0.64}, {"atoms": "O5–H14", "length_ang": 1.524, "bond_order": 0.19}], "other_imaginary_modes_counted_as_real_per_cm": ["36i", "13i"]}, {"point": "intermediate 1", "what": "an intermediate with the bond broken and a new group on the centre", "molecules": "GeH₄O₂ + GeH₃⁻ + H₃O⁺ + 2 H₂O", "free_energy_at_25_C_kJ_per_mol": {"ωB97M-V": 133.9, "PBE0-D3(BJ)": 127.5, "r²SCAN-D4": 121.7, "LC-ωPBE-D3(BJ)": 148.7, "ωB97M-V in C-PCM": 145.8}, "energy_without_thermal_terms_by_ωB97M-V_kJ_per_mol": 86.8, "centre": "Ge2", "centre's_charge": 1.18, "centre's_neighbours": [{"atoms": "Ge2–Ge3", "group": "GeH₃, which leaves", "length_ang": 4.237, "bond_order": 0, "charge": -0.36}, {"atoms": "Ge2–O1", "group": "OH", "length_ang": 1.827, "bond_order": 0.71, "charge": -0.82, "hydrogen_bonds_accepted": 1, "angle_from_the_leaving_atom": 59}, {"atoms": "Ge2–O6", "group": "OH", "length_ang": 1.814, "bond_order": 0.74, "charge": -0.84, "hydrogen_bonds_accepted": 1, "angle_from_the_leaving_atom": 64}, {"atoms": "Ge2–H9", "group": "H", "length_ang": 1.528, "bond_order": 0.92, "charge": -0.09, "angle_from_the_leaving_atom": 86}, {"atoms": "Ge2–H10", "group": "H", "length_ang": 1.523, "bond_order": 0.94, "charge": -0.08, "angle_from_the_leaving_atom": 154}]}, {"point": "saddle 2", "what": "Between the two ends of its descents, H21 moves from O7 to Ge3.", "unstable_mode_per_cm": "748i", "that_mode_mostly_changes": ["O7–H21", "Ge3–H21"], "free_energy_at_25_C_kJ_per_mol": {"ωB97M-V": 129.0, "PBE0-D3(BJ)": 121.1, "r²SCAN-D4": 112.8, "LC-ωPBE-D3(BJ)": 136.2, "ωB97M-V in C-PCM": 132.5}, "energy_without_thermal_terms_by_ωB97M-V_kJ_per_mol": 94.1, "note": "By ωB97M-V, with the thermal terms, it lies under a neighbouring minimum, and so is no barrier from that side.", "centre": "Ge2", "centre's_charge": 1.18, "centre's_neighbours": [{"atoms": "Ge2–Ge3", "group": "GeH₃, which leaves", "length_ang": 4.232, "bond_order": 0, "charge": -0.19}, {"atoms": "Ge2–O1", "group": "OH", "length_ang": 1.811, "bond_order": 0.74, "charge": -0.84, "hydrogen_bonds_accepted": 1, "angle_from_the_leaving_atom": 60}, {"atoms": "Ge2–O5", "group": "OH", "length_ang": 1.824, "bond_order": 0.72, "charge": -0.83, "hydrogen_bonds_accepted": 1, "angle_from_the_leaving_atom": 84}, {"atoms": "Ge2–H9", "group": "H", "length_ang": 1.525, "bond_order": 0.93, "charge": -0.09, "angle_from_the_leaving_atom": 63}, {"atoms": "Ge2–H10", "group": "H", "length_ang": 1.526, "bond_order": 0.93, "charge": -0.09, "angle_from_the_leaving_atom": 164}], "other_changing_bonds": [{"atoms": "Ge3–H21", "length_ang": 1.94, "bond_order": 0.45}, {"atoms": "O7–H21", "length_ang": 1.166, "bond_order": 0.46}]}, {"point": "the products' complex", "molecules": "GeH₄O₂ + GeH₄ + 3 H₂O", "free_energy_at_25_C_kJ_per_mol": {"ωB97M-V": 9.5, "PBE0-D3(BJ)": 19.0, "r²SCAN-D4": 11.1, "LC-ωPBE-D3(BJ)": 10.1, "ωB97M-V in C-PCM": 22.0}, "energy_without_thermal_terms_by_ωB97M-V_kJ_per_mol": -26.5, "centre": "Ge2", "centre's_charge": 1.18, "centre's_neighbours": [{"atoms": "Ge2–Ge3", "group": "GeH₄, which leaves", "length_ang": 4.812, "bond_order": 0, "charge": 0.39}, {"atoms": "Ge2–O1", "group": "OH", "length_ang": 1.821, "bond_order": 0.72, "charge": -0.84, "hydrogen_bonds_accepted": 1}, {"atoms": "Ge2–O6", "group": "OH", "length_ang": 1.802, "bond_order": 0.77, "charge": -0.86, "hydrogen_bonds_accepted": 1}, {"atoms": "Ge2–H9", "group": "H", "length_ang": 1.529, "bond_order": 0.92, "charge": -0.1}, {"atoms": "Ge2–H10", "group": "H", "length_ang": 1.528, "bond_order": 0.92, "charge": -0.1}]}], "barrier": {"at_25_C_kJ_per_mol": {"ωB97M-V": 146.6, "PBE0-D3(BJ)": 143.1, "r²SCAN-D4": 137.9, "LC-ωPBE-D3(BJ)": 160.1, "ωB97M-V in C-PCM": 151.6}, "range_over_the_methods_kJ_per_mol": 22.2, "that_range_as_percent_of_ωB97M-V's_barrier": 15, "by_ωB97M-V_it_runs": "from the separate reactants to saddle 1", "its_parts_by_ωB97M-V_kJ_per_mol": {"energy_in_a_vacuum": 195.1, "the_continuum": -86.7, "zero_point_energy": -1.0, "thermal_enthalpy": 0.0, "minus_T_times_entropy": 39.1}, "the_same_rise_by_the_structures'_B3LYP-D4_kJ_per_mol": 152.8}, "rates": [{"celsius": 25, "barrier_by_ωB97M-V_kJ_per_mol": 146.6, "log10_of_the_rate_per_second_in_pure_water": {"ωB97M-V": -12.9, "PBE0-D3(BJ)": -12.3, "r²SCAN-D4": -11.4, "LC-ωPBE-D3(BJ)": -15.3, "ωB97M-V in C-PCM": -13.8}}, {"celsius": 80, "barrier_by_ωB97M-V_kJ_per_mol": 155.0, "log10_of_the_rate_per_second_in_pure_water": {"ωB97M-V": -10.1, "PBE0-D3(BJ)": -9.5, "r²SCAN-D4": -8.8, "LC-ωPBE-D3(BJ)": -12.0, "ωB97M-V in C-PCM": -10.8}}, {"celsius": 160, "barrier_by_ωB97M-V_kJ_per_mol": 167.4, "log10_of_the_rate_per_second_in_pure_water": {"ωB97M-V": -7.2, "PBE0-D3(BJ)": -6.8, "r²SCAN-D4": -6.2, "LC-ωPBE-D3(BJ)": -8.9, "ωB97M-V in C-PCM": -7.8}}], "net_reaction": {"about": "That bond's reaction with the neutral reagent, between separate molecules in the continuum with no explicit water, each at 1 mol/L but for water, which is pure. Against eight measured equilibria, ωB97M-V's net reactions are 28 kJ/mol (109%) too favourable for the four in which HF replaces a borate's OH, and 6 (47%) off on average for the rest.", "smiles": "O + [OH][GeH2][GeH3] >> [GeH4] + [OH][GeH2][OH]", "free_energy_at_25_C_kJ_per_mol": {"ωB97M-V": -19.7, "PBE0-D3(BJ)": -7.9, "r²SCAN-D4": -18.2, "LC-ωPBE-D3(BJ)": -16.3, "CCSD(T)": -14.8, "ωB97M-V in C-PCM": -21.2}, "energy_without_thermal_terms_by_ωB97M-V_kJ_per_mol": -4.1}, "other_saddles_or_held_points": {"about": "These are the structures' own B3LYP-D4 energies, with no thermal terms, above the reactants' complex. None is on the paths above.", "list": [{"between": ["an adduct", "a side reaction's product"], "is_a_saddle": true, "energy_kJ_per_mol": 85.8, "changing_bonds_ang": ["O–Ge 2.26", "O–H 1.12", "O–H 1.45", "O–H 1.06", "O–H 1.34"]}, {"between": ["the reactants' complex", "an adduct"], "is_a_saddle": true, "energy_kJ_per_mol": 86.3, "changing_bonds_ang": ["O–H 1.06", "Ge–O 2.23", "O–H 1.46", "O–H 1.13", "O–H 1.32"]}, {"between": ["the reactants' complex", "a side reaction's product"], "is_a_saddle": true, "energy_kJ_per_mol": 98.7, "changing_bonds_ang": ["O–Ge 2.05", "O–H 1.54", "Ge–O 2.08", "O–H 1.06", "O–H 1.09", "O–H 1.44", "O–H 1.03", "O–H 1.50", "O–H 1.04", "O–H 1.38"]}, {"between": ["intermediate 1", "an adduct"], "is_a_saddle": true, "energy_kJ_per_mol": 141.8, "changing_bonds_ang": ["Ge–Ge 3.22"]}, {"between": ["an intermediate with the bond broken and a new group on the centre", "a side reaction's product"], "is_a_saddle": true, "energy_kJ_per_mol": 144.3, "changing_bonds_ang": ["O–Ge 2.19", "Ge–H 1.91", "O–H 1.19"]}, {"between": ["the reactants' complex", "an intermediate with the bond broken and a new group on the centre"], "is_a_saddle": true, "energy_kJ_per_mol": 151.7, "changing_bonds_ang": ["Ge–Ge 3.78"]}, {"between": ["an intermediate with the bond broken and a new group on the centre", "an intermediate with the bond broken and a new group on the centre"], "is_a_saddle": true, "energy_kJ_per_mol": 157.5, "changing_bonds_ang": ["Ge–O 2.99"]}, {"between": ["the reactants' complex", "the products' complex"], "is_a_saddle": true, "energy_kJ_per_mol": 160.6, "changing_bonds_ang": ["Ge–Ge 3.16", "Ge–O 1.93", "Ge–H 2.56"]}]}, "starts_in_the_search": 8558, "series": ["Ge–GeH₃, with H or OH on the centre, in which what changes is the number of OH groups on the centre", "MH₂(OH)–M′H₃, in which what changes is the elements M and M′", "GeH₂(OH)–GeH₃ with each etchant"], "structures_ang": {"the separate cluster": ["O 1.021 1.671 0.957", "Ge -0.526 0.808 0.470", "Ge 0.019 -1.160 -0.861", "H 1.632 1.067 1.407", "H -1.287 0.465 1.771", "H -1.271 1.908 -0.305", "H 0.928 -2.103 -0.048", "H -1.270 -1.915 -1.242", "H 0.755 -0.741 -2.148"], "the reactants' complex": ["O -1.731 -0.026 0.984", "Ge -0.683 0.748 2.275", "Ge 1.619 0.873 1.482", "O 1.328 -1.747 -1.345", "O -1.632 1.462 -1.306", "O 0.536 0.510 -2.651", "O -0.766 -2.437 0.258", "H -1.712 0.518 0.154", "H -0.879 -0.191 3.479", "H -1.294 2.136 2.569", "H 1.666 1.554 0.102", "H 2.227 -0.539 1.363", "H 2.471 1.694 2.471", "H 0.571 -2.023 -0.764", "H 2.034 -1.504 -0.726", "H -0.840 1.144 -1.812", "H -1.435 2.385 -1.086", "H 0.322 0.240 -3.557", "H 0.833 -0.321 -2.197", "H -1.171 -1.566 0.522", "H -1.466 -2.911 -0.215"], "saddle 1": ["O -0.311 0.111 1.697", "Ge 0.050 1.386 0.446", "Ge 2.930 1.065 2.335", "O -2.157 -0.948 -1.348", "O -1.552 1.368 -0.467", "O -1.200 -2.207 0.649", "O -0.692 -1.389 -3.444", "H 0.518 0.052 2.224", "H 1.031 0.913 -0.622", "H 0.185 2.779 1.057", "H 3.699 2.129 1.418", "H 3.325 1.772 3.715", "H 4.141 0.019 2.364", "H -1.971 0.016 -1.032", "H -0.804 -1.410 1.100", "H -1.171 -1.242 -4.276", "H -2.273 1.803 0.017", "H -0.449 -2.777 0.422", "H -1.782 -1.543 -0.590", "H -1.590 -1.109 -2.178", "H 0.071 -0.789 -3.486"], "intermediate 1": ["O 0.613 -0.130 -1.700", "Ge 0.072 -1.868 -1.545", "Ge -2.272 1.297 0.015", "O 1.398 -1.236 1.912", "O 0.507 2.635 1.316", "O -0.506 -2.070 0.163", "O 1.924 0.730 0.367", "H -0.174 0.451 -1.757", "H -1.085 -2.096 -2.517", "H 1.339 -2.706 -1.650", "H -1.881 0.969 -1.515", "H -3.812 1.564 -0.326", "H -2.508 -0.252 0.389", "H 0.693 -1.642 1.342", "H 2.096 -1.905 1.985", "H 1.390 1.531 0.739", "H 0.675 3.494 0.895", "H -1.297 -1.514 0.325", "H -0.409 2.370 1.011", "H 1.794 -0.047 1.033", "H 1.444 0.426 -0.483"], "saddle 2": ["O 1.042 -0.429 -1.515", "Ge 1.692 1.238 -1.238", "Ge -2.481 0.549 -1.089", "O 1.348 -2.260 0.513", "O 1.495 1.595 0.540", "O -0.430 -1.466 2.397", "O -0.873 0.961 1.533", "H 0.079 -0.411 -1.687", "H 0.806 2.262 -1.939", "H 3.183 1.157 -1.553", "H -2.942 1.752 -2.004", "H -1.646 -0.243 -2.188", "H -3.795 -0.326 -1.158", "H 1.285 -1.599 -0.220", "H 2.265 -2.209 0.823", "H 0.033 1.237 1.191", "H 2.194 1.186 1.077", "H 0.220 -1.808 1.726", "H -1.206 -2.043 2.321", "H -0.746 0.021 1.897", "H -1.521 0.833 0.572"], "the products' complex": ["O 0.483 2.022 0.234", "Ge 0.581 1.807 -1.572", "Ge -1.471 -0.946 1.800", "O -2.417 -0.656 -1.982", "O 2.151 0.240 1.511", "O 0.225 0.079 -1.939", "O 1.941 -1.548 -0.565", "H -0.420 1.892 0.570", "H 2.037 2.147 -1.888", "H -0.530 2.600 -2.259", "H -2.679 -1.699 2.387", "H -0.556 -0.479 2.946", "H -0.689 -1.878 0.862", "H -1.463 -0.406 -1.932", "H -2.762 -0.455 -1.099", "H 1.678 -0.097 2.287", "H 1.542 0.915 1.122", "H -1.971 0.279 1.013", "H 0.849 -0.543 -1.479", "H 1.419 -2.302 -0.251", "H 2.051 -0.971 0.234"]}, "run_times": ["search by a learned potential (OrbMol-v2) plus a model of solvation, 2 runs (12 to 21 atoms): 287 to 1,224 s each on 16 vCPUs (AMD EPYC).", "convergence of saddles, with the descents to their ends, by B3LYP-D4 in C-PCM water, in PySCF, 15 runs (21 atoms): 53 to 964 s each on 8 vCPUs (AMD EPYC, Intel Xeon).", "relaxation of the lowest candidates by B3LYP-D4 in C-PCM water, in PySCF, 3 runs (21 atoms): 250 to 336 s each on 8 vCPUs (AMD EPYC, Intel Xeon).", "vibrations by B3LYP-D4 in C-PCM water, in PySCF, 5 runs (21 atoms): 362 to 440 s each on 16 vCPUs (AMD EPYC).", "search by a learned potential (OrbMol-v2) plus a model of solvation, 4 runs (3 to 9 atoms): 10 to 135 s each on 4 vCPUs (AMD EPYC).", "relaxation of the lowest candidates by B3LYP-D4 in C-PCM water, in PySCF, 5 runs (3 to 12 atoms): 17 to 133 s each on 4 vCPUs (AMD EPYC).", "vibrations by B3LYP-D4 in C-PCM water, in PySCF, 5 runs (3 to 12 atoms): 7 to 235 s each on 4 vCPUs (AMD EPYC, Intel Xeon).", "def2-TZVPD single points in PySCF, in four functionals in SMD water, and in ωB97M-V also in C-PCM and a vacuum, 10 runs (3 to 21 atoms): 18 to 516 s each on 4 vCPUs (AMD EPYC, Intel Xeon)."]}